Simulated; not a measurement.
{"formula": "Y5Ag2Si2", "space_group": "Cmce", "property": "Bader charges", "method": {"name": "r²SCAN, with Bader's analysis of the density", "program": "our DFT code", "known_error": "In our tests on over 100 crystals, our DFT code's and VASP's mean charges of an element differed by 0.01 e in the median, and by about 0.3 e at most, in perchlorates, where our DFT code's match a calculation with all the electrons."}, "notes": ["Sites are numbered by element in the order of the structure's list, and are given only where an element's atoms differ by 0.05 e or more.", "A Bader charge is not an oxidation state: in a salt it's usually smaller, and in an alloy it also counts how the atoms share the space.", "Our own script averages the atoms' charges, and gives any maximum of the density on a bond between two like atoms of a non-metal or metalloid to those atoms.", "Electrons between the atoms, as in an electride, count as an atom's unless the density has a maximum there."], "structure": {"cell": {"a": 15.7, "b": 7.496, "c": 7.505}, "sites": [["Y", "4a", 0, 0, 0], ["Y", "16g", 0.1318, 0.1805, 0.3251], ["Ag", "8d", 0.2122, 0, 0], ["Si", "8f", 0, 0.1188, 0.6202]], "relaxed_in": "r²SCAN", "starting_structure": "a calculated one from the Alexandria database"}, "values": {"mean_charges_e": {"Y": 1.54, "Ag": -1.83, "Si": -2.02}, "charges_of_unlike_sites_e": {"Y1": 1.47, "Y2": 1.56}, "mean_basin_volumes_Å3": {"Y": 17.6, "Ag": 36.0, "Si": 30.5}}, "ground_state": {"method": "r²SCAN", "program": "our DFT code", "energy_above_hull_meV_per_atom": 56, "magnetic_order": "none"}, "run_times": {"this_property": ["Our DFT code, r²SCAN single point with Bader charges (18 atoms, 200 k-points): 29 s on 16 vCPUs (Intel Xeon)."]}}